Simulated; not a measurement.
{"formula": "La3Zn2Ga", "space_group": "Cmmm", "property": "optical response and colour of a metal", "method": {"name": "r²SCAN", "program": "our DFT code", "known_error": "In our tests on 21 metals, its reflectance near 633 nm missed the measured one by 4 percentage points in the median, but by 19 to 28 in copper, TiN and AuAl₂, and in an earlier test by 38 in VN."}, "notes": ["The spectrum is that of independent particles, without local fields or spin–orbit coupling. The free electrons' damping isn't calculated, but taken as 0.1 eV. The transitions between bands are smeared by 0.1 eV, and their lifetimes, which would smooth peaks and dips, are left out.", "A reflectance is a flat surface's at normal incidence, and the colour is that of its mirror reflection in daylight. They and ε are means over polarisations. The film is free-standing and has that mean ε, and the sunlight is AM1.5G. The sphere is far smaller than the wavelength, and a value for a range is a mean over photon energy.", "r²SCAN misplaces the f levels of La, so the transitions from or to them are unreliable.", "The lowest plasmon is taken as the first energy at which ε₁ rises through zero with an ε₂ under 2, or under 5 if that zero is sharp. The strongest peak of energy loss can lie far higher. Over 8 eV ε₁ often grazes zero, so the plasmon can be many eV wide, and another zero could have counted. Its energy hasn't been tested against measurement."], "values": {"unscreened_plasma_energy_of_free_electrons_eV": 3.59, "least_unscreened_plasma_energy_over_polarisations_eV": 3.16, "polarisation_of_plasmon_and_onset": "along c", "lowest_plasmon_eV": 12.05, "interband_onset_eV": null, "reflectance_percent": {"450 nm": 61, "550 nm": 63, "633 nm": 60, "650 nm": 60}, "permittivity_at_633_nm": {"ε1": -5.1, "ε2": 23}, "interband_ε2": {"0.5 eV": 41, "0.75 eV": 27, "1 eV": 36, "1.25 eV": 38, "1.5 eV": 32, "2 eV": 23, "3 eV": 8.7, "5 eV": 6.4}, "plasmonic_quality_−ε1/ε2_at_633_nm": 0.22, "colour_CIELAB": {"L*": 83, "a*": -3, "b*": 1, "C*": 3}, "sunlight_absorbed_by_an_opaque_piece_percent": 38, "daylight_through_a_10_nm_film_percent": 21, "width_of_hyperbolic_range_eV": 0.0, "absorption_of_a_small_sphere_in_water_um2_per_um3": {"400 to 700 nm": 18, "700 to 1350 nm": 4.3}, "mean_interband_ε2_from_800_to_2500_nm": 34}, "structure": {"cell": {"a": 5.325, "b": 15.958, "c": 3.763}, "sites": [["La", "2a", 0, 0, 0], ["La", "4i", 0, 0.3354, 0], ["Zn", "4j", 0, 0.1711, 0.5], ["Ga", "2c", 0.5, 0, 0.5]], "relaxed_in": "r²SCAN", "starting_structure": "a calculated one from the Alexandria database"}, "ground_state": {"method": "r²SCAN", "program": "our DFT code", "energy_above_hull_meV_per_atom": 28, "magnetic_order": "none"}, "repeats": [{"of": "a metal's optical spectrum", "report": ["Where the record gives no value, any figure that this repeat has for it isn't a value either.", "Optical spectrum by independent particles, in VASP with r²SCAN, on the structure that r²SCAN relaxed in our DFT code, without local fields or spin–orbit coupling. It takes from our DFT code what the highest bands add to ε₁. The free electrons' damping isn't calculated, but taken as 0.1 eV. VASP smears the transitions by 0.25 eV, against 0.1 in our DFT code, so more of the lowest ones' absorption can show at 0.5 eV.", "The free electrons' plasma energy is 3.56 eV (3.7 along a, 3.1 along b and 3.8 along c). The plasmon is given for light polarised along c, where the crystal conducts best. That polarisation's ε₁ first rises through zero at 0.79 eV, but with an ε₂ of 35 that is too damped to count as a plasmon. The lowest zero that is sharp, or has little loss, is the plasmon at 12.04 eV.", "The transitions between bands give a mean ε₂ of 53 at 0.5 eV, 35 at 1 eV, 23 at 2 eV, 9.2 at 3 eV and 6.4 at 5 eV. For light polarised along c, their ε₂ is already over 1 at 0.3 eV, the lowest energy that is looked at, so no onset is given. A clear window, in which it stays under 1 just above the plasmon, is looked for only where the plasmon lies under 5 eV.", "At 633 nm (1.96 eV) the mean ε is −5.2 + 23i, so that −ε₁/ε₂ is 0.23, and a flat surface reflects 60%, as a mean over polarisations. By axis it reflects 59% along a, 60% along b and 62% along c, a contrast of 2 points by the unrounded values.", "It reflects 61% at 450 nm, 62% at 550 nm and 61% at 650 nm. In daylight that is a lightness L* of 83, with a* = −2 (red is positive and green negative) and b* = 1 (yellow is positive and blue negative), for a chroma of 2.", "An opaque piece absorbs 38% of sunlight (AM1.5G), and a free film 10 nm thick, with its ε averaged over directions, would pass 21% of daylight.", "A sphere of it in water, far smaller than the wavelength, has a cross-section for absorption, in μm² for each μm³, of 18 from 400 to 700 nm and 4.5 from 700 to 1350 nm, as means over photon energy. It has no strong, clear peak between 0.5 and 5 eV, but rises to 78 by 5 eV. The sphere's plasmon needs ε₁ near −3.5 and a small ε₂.", "From 800 to 2500 nm the transitions between bands give a mean ε₂ of 36. Within that range their ε₂ is 53 at 0.5 eV, 36 at 0.75 eV, 35 at 1 eV, 35 at 1.25 eV and 31 at 1.5 eV.", "From 1.29 eV to 1.38 eV, ε₁ is negative for one polarisation and positive for another, and that is the widest of several such stretches. But to count as hyperbolic it has to be larger in size than ε₂ in both, and no such range is 0.05 eV wide. Within that stretch it comes nearest at 1.33 eV, where ε is 1.2 + 34i along a, −1.1 + 36i along b and −0.56 + 35i along c.", "These values are from the mean of the spectra on several k-meshes, whose plasma energies are 3.5, 3.6 and 3.6 eV."]}], "notes_on_the_results": {"notes": ["The free electrons' plasma energy is 3.59 eV (3.7 along a, 3.2 along b and 3.9 along c). The plasmon is given for light polarised along c, where the crystal conducts best. That polarisation's ε₁ first rises through zero at 0.74 eV, but with an ε₂ of 29 that is too damped to count as a plasmon. The lowest zero that is sharp, or has little loss, is the plasmon at 12.05 eV.", "Up to 8 eV, the mean ε₂ of the transitions between bands has a local peak of 38 at 1.2 eV. For light polarised along c, the ε₂ of the transitions between bands is already over 1 at 0.3 eV, the lowest energy that is looked at, so no onset is given. A clear window, in which it stays under 1 just above the plasmon, is looked for only where the plasmon lies under 5 eV.", "At 633 nm, depending on the polarisation, it reflects 59% along a, 60% along b and 62% along c, a contrast of 2 points by the unrounded values.", "The absorption of a small sphere of it in water has no strong, clear peak between 0.5 and 5 eV, but rises to 80 μm² per μm³ by 5 eV. The sphere's plasmon needs ε₁ near −3.5 and a small ε₂.", "From 1.27 eV to 1.40 eV, ε₁ is negative for one polarisation and positive for another, and that is the widest of several such stretches. But to count as hyperbolic it has to be larger in size than ε₂ in both, and no such range is 0.05 eV wide. Within that stretch it comes nearest at 1.34 eV, where ε is 2.1 + 36i along a, −2.5 + 38i along b and −1.5 + 38i along c."]}, "run_times": {"this_property": ["Our DFT code, r²SCAN single point with independent-particle optics (6 atoms, 384 k-points, 192-point k-mesh for the optics, 118 bands, k·p interpolation between the k-points): 77 s on 4 vCPUs (AMD EPYC)."]}}